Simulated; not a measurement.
{"formula": "La2Ni3IrSi4", "space_group": "P-4m2", "property": "Bader charges", "method": {"name": "r²SCAN, with Bader's analysis of the density", "program": "our DFT code", "known_error": "In our tests on over 100 crystals, our DFT code's and VASP's mean charges of an element differed by 0.01 e in the median, and by about 0.3 e at most, in perchlorates, where our DFT code's match a calculation with all the electrons."}, "notes": ["Sites are numbered by element in the order of the structure's list, and are given only where an element's atoms differ by 0.05 e or more.", "A Bader charge is not an oxidation state: in a salt it's usually smaller, and in an alloy it also counts how the atoms share the space.", "Our own script averages the atoms' charges, and gives any maximum of the density on a bond between two like atoms of a non-metal or metalloid to those atoms.", "Electrons between the atoms, as in an electride, count as an atom's unless the density has a maximum there.", "The values leave out spin–orbit coupling."], "caution": "The crystal's structure or ground state is in some doubt; see the notes after the results.", "structure": {"cell": {"a": 4.071, "c": 9.904}, "sites": [["La", "2g", 0, 0.5, 0.2596], ["Ni", "1a", 0, 0, 0], ["Ni", "2g", 0, 0.5, 0.6196], ["Ir", "1b", 0.5, 0.5, 0], ["Si", "1c", 0.5, 0.5, 0.5], ["Si", "1d", 0, 0, 0.5], ["Si", "2g", 0, 0.5, 0.8707]], "relaxed_in": "r²SCAN", "starting_structure": "a calculated one from the Alexandria database"}, "values": {"mean_charges_e": {"La": 1.53, "Ni": -0.6, "Ir": -1.76, "Si": 0.12}, "charges_of_unlike_sites_e": {"Ni1": -0.24, "Ni2": -0.78, "Si1": -0.03, "Si2": -0.02, "Si3": 0.27}, "mean_basin_volumes_Å3": {"La": 19.6, "Ni": 14.4, "Ir": 22.9, "Si": 14.7}}, "ground_state": {"method": "r²SCAN", "program": "our DFT code", "energy_above_hull_meV_per_atom": 0, "magnetic_order": "antiferromagnetic", "kind_of_order_is_decided_in_this_method": false}, "notes_on_the_results": {"notes": ["The remaining notes are on the crystal's structure and ground state.", "The magnetic order is undecided, since the lowest states are too close to rank with confidence. DFT often gives a metal weak moments that the real one lacks, so this one's may not be real."]}, "run_times": {"this_property": ["Our DFT code, r²SCAN single point with Bader charges (20 atoms, 288 k-points, spin-polarised): 1.9 min on 16 vCPUs (AMD EPYC)."]}}